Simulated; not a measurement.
{"formula": "Zn3Se2S", "space_group": "Cc", "property": "effective masses", "method": {"name": "r²SCAN without spin–orbit coupling or phonons, as the bare bands' conductivity masses, averaged over each edge's carriers at 300 K", "program": "The DFT code and BoltzTraP2 26.3.1", "known_error": "In our tests against HSE06 with spin–orbit coupling, r²SCAN's mean masses were 8% off for the electrons of 12 semiconductors and 13% off for the holes of nine, which were mostly too light."}, "notes": ["A carrier's mass is the harmonic mean over directions.", "The distance to the next band is the least at one k-point, among the states within 0.1 eV of the edge.", "The remaining notes are on the crystal's structure and ground state.", "The gap in r²SCAN is typically 20 to 30% too narrow, by our tests."], "values": {"electron_mass_mₑ": 0.16, "electron_masses_by_direction_mₑ": {"at 14° from c": 0.15, "at 14° from the normal to the bc plane": 0.16, "along b": 0.16}, "electron_density_of_states_mass_mₑ": 0.15, "effective_density_of_conduction_states_at_300_K_per_cm3": 1.5e+18, "conduction_bottom_at": "Γ", "distance_to_the_next_conduction_band_eV": 1.07, "hole_mass_mₑ": 0.73, "hole_masses_by_direction_mₑ": {"normal to the ab plane": 0.51, "along a": 0.88, "along b": 0.96}, "hole_density_of_states_mass_mₑ": 1.4, "effective_density_of_valence_states_at_300_K_per_cm3": 4.3e+19, "valence_top_at": "Γ", "distance_to_the_next_valence_band_eV": 0.0}, "structure": {"cell": {"a": 6.825, "b": 11.822, "c": 6.822, "beta": 109.44}, "sites": [["Zn", "4a", 0, 0.0775, 0], ["Zn", "4a", 0.0034, 0.2432, 0.513], ["Zn", "4a", 0.0186, 0.4165, 0.0135], ["Se", "4a", 0.3817, 0.084, 0.1335], ["Se", "4a", 0.3826, 0.2521, 0.6334], ["S", "4a", 0.3824, 0.4187, 0.1342]], "relaxed_in": "r²SCAN", "starting_structure": "a calculated one from the Alexandria database"}, "ground_state": {"method": "r²SCAN", "program": "dft", "energy_above_hull_meV_per_atom": 5, "magnetic_order": "none"}, "run_times": {"this_property": ["r²SCAN single point with band energies, 5 runs (12 atoms, 36 k-points): from 8 s (bands at 68 k-points) to 36 s (bands at 320 k-points) on 16 vCPUs (AMD EPYC), summing to 2.1 min.", "BoltzTraP2, band interpolation and Boltzmann transport (12 atoms, 4 bands, 578 irreducible k-points): 5 s on 4 vCPUs (AMD EPYC).", "Together these used 34 vCPU-minutes."]}}